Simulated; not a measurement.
{"formula": "Cs12NbIn6As9", "space_group": "P-1", "property": "electric field gradients and quadrupole couplings", "method": {"name": "r²SCAN+rVV10", "program": "dft", "known_error": "In our tests on 74 crystals, 83 quadrupole couplings of various elements lay typically 10% from the measured ones, and within 25% four times in five, though small ones can be far off."}, "notes": ["The gradients are for atoms at rest. Vzz is the tensor's principal value of largest size. A coupling is the size of eQVzz/h, for the isotope's tabulated quadrupole moment Q (Stone, IAEA, INDC(NDS)-0833, 2021). A site's number counts its element's sites in the structure's order.", "Spin–orbit coupling is left out, which can move the gradients at and beside In. In our tests it moved some heavy elements' by next to nothing, and Bi's in Bi₂Se₃ by over half."], "caution": "Some of these results are doubtful; see the notes after them.", "structure": {"cell": {"a": 9.468, "b": 9.527, "c": 25.178, "alpha": 86.7, "beta": 87.05, "gamma": 63.95}, "sites": [["Cs", "1a", 0, 0, 0], ["Cs", "1b", 0, 0, 0.5], ["Cs", "2i", 0.0556, 0.4486, 0.3059], ["Cs", "2i", 0.1493, 0.1154, 0.7427], ["Cs", "2i", 0.1774, 0.735, 0.132], ["Cs", "2i", 0.2061, 0.5396, 0.534], ["Cs", "2i", 0.2471, 0.1898, 0.936], ["Cs", "2i", 0.2926, 0.6358, 0.7487], ["Cs", "2i", 0.3318, 0.0553, 0.568], ["Cs", "2i", 0.3799, 0.2957, 0.1798], ["Cs", "2i", 0.4604, 0.7399, 0.984], ["Cs", "2i", 0.4707, 0.1844, 0.8142], ["Cs", "2i", 0.4757, 0.3772, 0.3841], ["Nb", "2i", 0.2414, 0.0562, 0.3875], ["In", "2i", 0.0543, 0.1571, 0.1595], ["In", "2i", 0.0799, 0.3806, 0.0592], ["In", "2i", 0.1261, 0.766, 0.3767], ["In", "2i", 0.1739, 0.0039, 0.266], ["In", "2i", 0.3011, 0.5587, 0.8953], ["In", "2i", 0.4712, 0.2678, 0.6659], ["As", "2i", 0.0244, 0.9032, 0.6443], ["As", "2i", 0.0511, 0.5213, 0.8414], ["As", "2i", 0.1606, 0.5861, 0.0029], ["As", "2i", 0.198, 0.8796, 0.865], ["As", "2i", 0.2095, 0.2558, 0.4461], ["As", "2i", 0.2853, 0.0803, 0.0827], ["As", "2i", 0.2981, 0.6807, 0.2775], ["As", "2i", 0.3683, 0.7886, 0.4334], ["As", "2i", 0.4149, 0.0571, 0.3084]], "relaxed_in": "r²SCAN+rVV10", "starting_structure": "a measured one from the Crystallography Open Database"}, "values": {"sites": {"Cs1": {"Vzz_1e21_V_per_m2": -15.4, "asymmetry": 0.34, "isotope": "133Cs", "quadrupole_coupling_size_MHz": 1.28, "highest_NQR_line_MHz": 0.271}, "Cs2": {"Vzz_1e21_V_per_m2": -17.1, "asymmetry": 0.19, "isotope": "133Cs", "quadrupole_coupling_size_MHz": 1.42, "highest_NQR_line_MHz": 0.303}, "Cs3": {"Vzz_1e21_V_per_m2": 4.81, "asymmetry": 0.82, "isotope": "133Cs", "quadrupole_coupling_size_MHz": 0.399, "highest_NQR_line_MHz": 0.079}, "Cs4": {"Vzz_1e21_V_per_m2": 5.48, "asymmetry": 0.16, "isotope": "133Cs", "quadrupole_coupling_size_MHz": 0.454, "highest_NQR_line_MHz": 0.097}, "Cs5": {"Vzz_1e21_V_per_m2": -4.07, "asymmetry": 0.51, "isotope": "133Cs", "quadrupole_coupling_size_MHz": 0.338, "highest_NQR_line_MHz": 0.07}, "Cs6": {"Vzz_1e21_V_per_m2": 6.0, "asymmetry": 0.68, "isotope": "133Cs", "quadrupole_coupling_size_MHz": 0.497, "highest_NQR_line_MHz": 0.101}, "Cs7": {"Vzz_1e21_V_per_m2": -5.82, "asymmetry": 0.9, "isotope": "133Cs", "quadrupole_coupling_size_MHz": 0.482, "highest_NQR_line_MHz": 0.094}, "Cs8": {"Vzz_1e21_V_per_m2": -8.36, "asymmetry": 0.95, "isotope": "133Cs", "quadrupole_coupling_size_MHz": 0.693, "highest_NQR_line_MHz": 0.134}, "Cs9": {"Vzz_1e21_V_per_m2": 8.38, "asymmetry": 0.43, "isotope": "133Cs", "quadrupole_coupling_size_MHz": 0.695, "highest_NQR_line_MHz": 0.146}, "Cs10": {"Vzz_1e21_V_per_m2": -6.29, "asymmetry": 0.93, "isotope": "133Cs", "quadrupole_coupling_size_MHz": 0.522, "highest_NQR_line_MHz": 0.101}, "Cs11": {"Vzz_1e21_V_per_m2": -3.41, "asymmetry": 0.94, "isotope": "133Cs", "quadrupole_coupling_size_MHz": 0.282, "highest_NQR_line_MHz": 0.055}, "Cs12": {"Vzz_1e21_V_per_m2": 6.45, "asymmetry": 0.51, "isotope": "133Cs", "quadrupole_coupling_size_MHz": 0.535, "highest_NQR_line_MHz": 0.112}, "Cs13": {"Vzz_1e21_V_per_m2": -7.26, "asymmetry": 0.58, "isotope": "133Cs", "quadrupole_coupling_size_MHz": 0.602, "highest_NQR_line_MHz": 0.124}, "Nb": {"Vzz_1e21_V_per_m2": -2.35, "asymmetry": 0.38, "isotope": "93Nb", "quadrupole_coupling_size_MHz": 18.2, "highest_NQR_line_MHz": 3.0}, "In1": {"Vzz_1e21_V_per_m2": -6.39, "asymmetry": 0.63, "isotope": "115In", "quadrupole_coupling_size_MHz": 119, "highest_NQR_line_MHz": 19.2}, "In2": {"Vzz_1e21_V_per_m2": -3.08, "asymmetry": 0.45, "isotope": "115In", "quadrupole_coupling_size_MHz": 57.5, "highest_NQR_line_MHz": 9.43}, "In3": {"Vzz_1e21_V_per_m2": -8.06, "asymmetry": 0.23, "isotope": "115In", "quadrupole_coupling_size_MHz": 150, "highest_NQR_line_MHz": 25.0}, "In4": {"Vzz_1e21_V_per_m2": -9.56, "asymmetry": 0.54, "isotope": "115In", "quadrupole_coupling_size_MHz": 179, "highest_NQR_line_MHz": 29.0}, "In5": {"Vzz_1e21_V_per_m2": -10.3, "asymmetry": 0.39, "isotope": "115In", "quadrupole_coupling_size_MHz": 192, "highest_NQR_line_MHz": 31.6}, "In6": {"Vzz_1e21_V_per_m2": -8.81, "asymmetry": 0.15, "isotope": "115In", "quadrupole_coupling_size_MHz": 165, "highest_NQR_line_MHz": 27.4}, "As1": {"Vzz_1e21_V_per_m2": -12.8, "asymmetry": 0.27, "Vzz_axis": "towards a neighbouring Nb", "isotope": "75As", "quadrupole_coupling_size_MHz": 96.2, "highest_NQR_line_MHz": 48.7}, "As2": {"Vzz_1e21_V_per_m2": -5.55, "asymmetry": 0.42, "Vzz_axis": "at 76° to its shortest bond (to In)", "isotope": "75As", "quadrupole_coupling_size_MHz": 41.7, "highest_NQR_line_MHz": 21.5}, "As3": {"Vzz_1e21_V_per_m2": 12.6, "asymmetry": 0.74, "Vzz_axis": "at 35° to its shortest bond (to In)", "isotope": "75As", "quadrupole_coupling_size_MHz": 95.1, "highest_NQR_line_MHz": 51.7}, "As4": {"Vzz_1e21_V_per_m2": -15.9, "asymmetry": 0.45, "Vzz_axis": "at 90° to its shortest bond (to In)", "isotope": "75As", "quadrupole_coupling_size_MHz": 119, "highest_NQR_line_MHz": 61.7}, "As5": {"Vzz_1e21_V_per_m2": -12.9, "asymmetry": 0.1, "Vzz_axis": "towards a neighbouring Nb", "isotope": "75As", "quadrupole_coupling_size_MHz": 97.4, "highest_NQR_line_MHz": 48.8}, "As6": {"Vzz_1e21_V_per_m2": -18.3, "asymmetry": 0.05, "Vzz_axis": "at 90° to its shortest bond (to In)", "isotope": "75As", "quadrupole_coupling_size_MHz": 138, "highest_NQR_line_MHz": 69.0}, "As7": {"Vzz_1e21_V_per_m2": 4.32, "asymmetry": 0.38, "Vzz_axis": "at 16° to its shortest bond (to In)", "isotope": "75As", "quadrupole_coupling_size_MHz": 32.5, "highest_NQR_line_MHz": 16.6}, "As8": {"Vzz_1e21_V_per_m2": -12.1, "asymmetry": 0.21, "Vzz_axis": "towards a neighbouring Nb", "isotope": "75As", "quadrupole_coupling_size_MHz": 90.6, "highest_NQR_line_MHz": 45.7}, "As9": {"Vzz_1e21_V_per_m2": -14.0, "asymmetry": 0.24, "Vzz_axis": "towards a neighbouring Nb", "isotope": "75As", "quadrupole_coupling_size_MHz": 105, "highest_NQR_line_MHz": 53.2}}}, "ground_state": {"method": "r²SCAN+rVV10", "program": "dft", "energy_above_hull_meV_per_atom": 0, "magnetic_order": "none"}, "notes_on_the_results": {"notes": ["By Löwdin's projections, As4's p orbital along the axis of Vzz holds 1.43 electrons, and the two across it 1.19 each on average; As6's p orbital along the axis of Vzz holds 1.45 electrons, and the two across it 1.18 each on average; As9's p orbital along the axis of Vzz holds 1.33 electrons, and the two across it 1.20 each on average. These counts move charge from anions to cations, so they compare only between sites with like neighbours, and to about 0.03 electron. In our tests such counts followed large changes of a gradient, but not always those of about 10%.", "Where the asymmetry is near 1, Vzz's sign and axis say little.", "The remaining notes are on the crystal's structure and ground state.", "At its size, the gap in r²SCAN+rVV10 is typically 20 to 40% too narrow, by our tests, and can be under half the real one."]}, "run_times": {"this_property": ["r²SCAN+rVV10 single point with electric field gradients (56 atoms, 24 k-points): 87 s on 16 vCPUs (AMD EPYC).", "r²SCAN+rVV10 single point (56 atoms, 24 k-points): 3.8 min on 16 vCPUs (Intel Xeon).", "Together these used 83 vCPU-minutes."]}}